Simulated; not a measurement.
{"formula": "TeSe5", "space_group": "C2", "property": "effective masses", "method": {"name": "r²SCAN+rVV10 without spin–orbit coupling or phonons, as the bare bands' conductivity masses, averaged over each edge's carriers at 300 K", "program": "The DFT code and BoltzTraP2 26.3.1", "known_error": "In our tests against HSE06 with spin–orbit coupling, r²SCAN's mean masses were 8% off for the electrons of 12 semiconductors and 13% off for the holes of nine, which were mostly too light."}, "notes": ["A carrier's mass is the harmonic mean over directions.", "The distance to the next band is the least at one k-point, among the states within 0.1 eV of the edge.", "Spin–orbit coupling on its heavy atoms can change the masses markedly.", "Coordinates of k are in the reciprocal axes of the conventional cell.", "The remaining notes are on the crystal's structure and ground state.", "Without spin–orbit coupling, a narrow gap in r²SCAN+rVV10 of a compound of Sb, Te, Hg or Tl can be too wide as well as too narrow."], "structure": {"cell": {"a": 7.541, "b": 4.278, "c": 10.382, "beta": 90.66}, "sites": [["Te", "2a", 0, 0, 0], ["Se", "2b", 0, 0.9516, 0.5], ["Se", "4c", 0.1146, 0.6126, 0.3391], ["Se", "4c", 0.1149, 0.6164, 0.824]], "relaxed_in": "r²SCAN+rVV10", "starting_structure": "a calculated one, made by putting other elements into a structure from the Materials Project or the Crystallography Open Database and relaxing it with the learned potential PET-OMat"}, "values": {"electron_mass_mₑ": 0.2, "electron_masses_by_direction_mₑ": {"at 11° from the normal to the ab plane": 0.13, "at 11° from a": 0.25, "along b": 0.28}, "electron_density_of_states_mass_mₑ": 0.31, "effective_density_of_conduction_states_at_300_K_per_cm3": 4.4e+18, "conduction_bottom_at": "near k = (1, 0.33, 0)", "distance_to_the_next_conduction_band_eV": 1.58, "hole_mass_mₑ": 0.37, "hole_masses_by_direction_mₑ": {"at 3° from c": 0.23, "along b": 0.46, "at 3° from the normal to the bc plane": 0.61}, "hole_density_of_states_mass_mₑ": 2.4, "effective_density_of_valence_states_at_300_K_per_cm3": 9.5e+19, "valence_top_at": "near k = (0.76, 0.4, −0.04)", "distance_to_the_next_valence_band_eV": 0.1}, "ground_state": {"method": "r²SCAN+rVV10", "program": "dft", "energy_above_hull_meV_per_atom": 1, "magnetic_order": "none"}, "notes_on_the_results": {"notes": ["The remaining notes are on the crystal's structure and ground state.", "The crystal's relaxation began in space group P1 with 6 atoms in the primitive cell, and ended within 0.03 Å of the higher symmetry of space group C2."]}, "run_times": {"this_property": ["r²SCAN+rVV10 single point with band energies, 5 runs (6 atoms, 60 k-points): from 9 s (bands at 164 k-points) to 26 s (bands at 320 k-points) on 16 vCPUs (AMD EPYC), summing to 95 s.", "r²SCAN+rVV10 single point with band energies (6 atoms, 60 k-points, bands at 2 k-points): 18 s on 4 vCPUs (AMD EPYC).", "BoltzTraP2, band interpolation and Boltzmann transport (6 atoms, 4 bands, 665 irreducible k-points): 12 s on 4 vCPUs (AMD EPYC).", "Together these used 27 vCPU-minutes."]}}